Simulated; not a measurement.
{"formula": "PbRuO3", "space_group": "Pnma", "property": "Mössbauer parameters", "of": {"nucleus": "99Ru"}, "method": {"name": "r²SCAN", "program": "dft", "known_error": "In our tests its isomer shifts missed 11 measured ones by 0.06 mm/s on average, of a range of 1.9."}, "notes": ["The parameters are for atoms at rest. Velocities are for the γ ray of 89.4 keV.", "The hyperfine field rests on the calculated magnetic order, leaves out its orbital and dipolar parts, which can be as large, and isn't given as a value. In our tests on two oxides, with parallel spins, it was 0.9 and 2.9 times the measured one.", "The isomer shift is against Ru metal, from the density at the nucleus by a straight line that is fitted to the measured shifts of 11 sites. Four of those are complex ions, which we calculated in salts of our own choice. We haven't compared this nucleus's calculated couplings with measured ones.", "Spin–orbit coupling is left out, which can move the gradients at and beside Pb. In our tests it moved some heavy elements' by next to nothing, and Bi's in Bi₂Se₃ by over half.", "The remaining notes are on the crystal's structure and ground state.", "Without a U, r²SCAN can turn an insulating oxide or halide with moments into a metal.", "The magnetic orders were compared without spin–orbit coupling, which is strong on Ru, and can change which is lowest.", "r²SCAN can give a metal moments that are too large, or that the real one lacks, and can choose the wrong order."], "caution": "Some of these results are doubtful; see the notes after them.", "values": {"sites": {"Ru": {"isomer_shift_mm_per_s": -0.39, "quadrupole_coupling_mm_per_s": null, "contact_hyperfine_field_T": null}}}, "structure": {"cell": {"a": 5.58, "b": 7.862, "c": 5.642}, "sites": [["Pb", "4c", 0.0124, 0.25, 0.4928], ["Ru", "4a", 0, 0, 0], ["O", "4c", -0.0035, 0.25, 0.9383], ["O", "8d", 0.2305, 0.5353, 0.7308]], "relaxed_in": "r²SCAN", "starting_structure": "a calculated one from the Materials Cloud three-dimensional crystals database, as copied in the data set Massive Atomic Diversity"}, "ground_state": {"method": "r²SCAN", "program": "dft", "energy_above_hull_meV_per_atom": 103, "magnetic_order": "ferromagnetic"}, "notes_on_the_results": {"notes": ["At Ru the quadrupole coupling comes out as 0.03 mm/s in size. That isn't given as a value, since a coarser mesh of k-points changes it by 0.03 mm/s.", "At Ru the calculation gives a contact hyperfine field of −30.9 T, counted as positive along the crystal's net spin moment.", "The remaining notes are on the crystal's structure and ground state.", "Another structure of this formula, one built by analogy with a form of PbOsO₃, in space group Fd-3m, lies 37 meV per atom below the crystal."]}, "run_times": {"this_property": ["r²SCAN single point with electric field gradients, 2 runs (20 atoms, spin-polarised): 36 s (350 k-points) and 59 s (768 k-points) on 16 vCPUs (AMD EPYC)."]}}